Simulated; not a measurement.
{"formula": "Cs2PbCeSe4", "space_group": "P2/m", "property": "Bader charges", "method": {"name": "r²SCAN+rVV10, with Bader's analysis of the density", "program": "our DFT code", "known_error": "In our tests on over 100 crystals, our DFT code's and VASP's mean charges of an element differed by 0.01 e in the median, and by about 0.3 e at most, in perchlorates, where our DFT code's match a calculation with all the electrons."}, "notes": ["A Bader charge is not an oxidation state: in a salt it's usually smaller, and in an alloy it also counts how the atoms share the space.", "Our own script averages the atoms' charges, and gives any maximum of the density on a bond between two like atoms of a non-metal or metalloid to those atoms.", "The values leave out spin–orbit coupling.", "The remaining notes are on the crystal's structure and ground state.", "r²SCAN leaves the 4f electron of trivalent Ce at the Fermi level, which can make an insulator a metal. A partly filled 4f shell has several states in r²SCAN, and a calculation can end in one that is up to 0.1 eV per atom above the lowest.", "Without spin–orbit coupling, the gap in r²SCAN+rVV10 of a compound of Pb, Bi or Po can be far wider than the real one, as it is in PbTe and Bi₂Te₃.", "With spin–orbit coupling a gap in r²SCAN+rVV10 is usually too narrow, so it needn't be nearer the real one than the gap without."], "caution": "The crystal's structure or ground state is in some doubt; see the notes after the results.", "structure": {"cell": {"a": 7.611, "b": 4.375, "c": 8.603, "beta": 106.71}, "sites": [["Cs", "1a", 0, 0, 0], ["Cs", "1e", 0.5, 0.5, 0], ["Pb", "1f", 0, 0.5, 0.5], ["Ce", "1g", 0.5, 0, 0.5], ["Se", "2m", 0.2538, 0, 0.6917], ["Se", "2n", 0.2869, 0.5, 0.3123]], "relaxed_in": "r²SCAN+rVV10", "starting_structure": "a calculated one from the Alexandria database"}, "values": {"mean_charges_e": {"Cs": 0.77, "Pb": 0.96, "Ce": 1.86, "Se": -1.09}, "mean_basin_volumes_Å3": {"Cs": 38.6, "Pb": 26.4, "Ce": 20.2, "Se": 37.6}}, "ground_state": {"method": "r²SCAN+rVV10", "program": "our DFT code", "energy_above_hull_meV_per_atom": 11, "magnetic_order": "none"}, "notes_on_the_results": {"notes": ["The remaining notes are on the crystal's structure and ground state.", "Its Ce comes out tetravalent, with no moment, which is doubtful in a compound without N, O, F or Cl: in our tests Ce was trivalent in all 30 such compounds that had a gap and a measured structure, though most of their formulas ask for that. So the real crystal, if it exists, may have moments on Ce, and then a narrower gap or none, whatever the method's usual error."]}, "run_times": {"this_property": ["Our DFT code, r²SCAN+rVV10 single point with Bader charges (8 atoms, 140 k-points): 34 s on 4 vCPUs (AMD EPYC)."]}}